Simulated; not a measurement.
{"formula": "SrPdCuZn2", "space_group": "Imm2", "property": "electric field gradients and quadrupole couplings", "method": {"name": "r²SCAN", "program": "our DFT code", "known_error": "In our tests on 74 crystals, 83 quadrupole couplings of various elements lay typically 10% from the measured ones, and within 25% four times in five, though small ones can be far off."}, "notes": ["The gradients are for atoms at rest. Vzz is the tensor's principal value of largest size. A coupling is the size of eQVzz/h, for the isotope's tabulated quadrupole moment Q (Stone, IAEA, INDC(NDS)-0833, 2021). A site's number counts its element's sites in the structure's order.", "The gradient at Pd is what is left of large parts that cancel. In our repeats of gradients over 0.3 × 10²¹ V/m² that passed our other checks, our DFT code's and VASP's sizes differed by over a quarter at 3 of 36 sites of Pd and 12 of 55 of Pt."], "caution": "Some of these results are doubtful; see the notes after them.", "values": {"sites": {"Sr": {"Vzz_1e21_V_per_m2": 2.75, "asymmetry": 0.19, "isotope": "87Sr", "quadrupole_coupling_size_MHz": 20.3, "highest_NQR_line_MHz": 3.38}, "Pd": {"Vzz_1e21_V_per_m2": -4.9, "asymmetry": 0.64, "isotope": "105Pd", "quadrupole_coupling_size_MHz": 78.2, "highest_NQR_line_MHz": 21.9}, "Cu": {"Vzz_1e21_V_per_m2": -2.59, "asymmetry": 0.24, "Vzz_axis": "along b", "isotope": "63Cu", "quadrupole_coupling_size_MHz": 13.8, "highest_NQR_line_MHz": 6.96}, "Zn1": {"Vzz_1e21_V_per_m2": -3.61, "asymmetry": 0.16, "isotope": "67Zn", "quadrupole_coupling_size_MHz": 10.7, "highest_NQR_line_MHz": 3.18}, "Zn2": {"Vzz_1e21_V_per_m2": -2.36, "asymmetry": 0.36, "isotope": "67Zn", "quadrupole_coupling_size_MHz": 6.97, "highest_NQR_line_MHz": 2.04}}}, "structure": {"cell": {"a": 4.232, "b": 4.336, "c": 10.506}, "sites": [["Sr", "2a", 0, 0, 0], ["Pd", "2a", 0, 0, 0.3882], ["Cu", "2b", 0, 0.5, 0.2529], ["Zn", "2a", 0, 0, 0.6284], ["Zn", "2b", 0, 0.5, 0.7554]], "relaxed_in": "r²SCAN", "starting_structure": "a calculated one from the Alexandria database"}, "ground_state": {"method": "r²SCAN", "program": "our DFT code", "energy_above_hull_meV_per_atom": 97, "magnetic_order": "none"}, "notes_on_the_results": {"notes": ["By Löwdin's projections, Cu's d orbitals hold 9.81 electrons, and dxy + dx²−y² − (dxz + dyz)/2 − dz² is 0.00, with z along the axis of Vzz. These counts move charge from anions to cations, so they compare only between sites with like neighbours, and to about 0.03 electron. A positive imbalance makes Vzz more positive, but uneven p orbitals, which aren't counted, often outweigh it.", "At Sr, Pd, Zn1 and Zn2, a coarser mesh of k-points may change the gradient by up to a quarter, or by 0.04 × 10²¹ V/m² where it is small."]}, "run_times": {"this_property": ["Our DFT code, r²SCAN single point with electric field gradients (5 atoms, 4,000 k-points): 23 s on 16 vCPUs (AMD EPYC).", "Our DFT code, r²SCAN single point with electric field gradients (5 atoms, 1,944 k-points): 71 s on 4 vCPUs (Intel Xeon).", "Our DFT code, r²SCAN single point (5 atoms, 864 k-points): 55 s on 4 vCPUs (Intel Xeon).", "Together these used 15 vCPU-minutes."]}}